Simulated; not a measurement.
{"material": "amorphous Zr₄₃Ti₂₄Sc₁₉Hf₁₄ oxide", "family": "amorphous high-κ oxides", "design": {"base": "Zr", "second": "Ti", "second_percent": 24, "third": "Hf", "third_percent": 14, "fourth": "Sc", "fourth_percent": 19, "nitrogen": 0}, "nominal_atomic_percent": {"Hf": 4.82, "O": 65.58, "Sc": 6.54, "Ti": 8.26, "Zr": 14.8}, "method": "One cell of this glass, which learned potentials quenched from the melt and DFT then relaxed. One cell's values scatter about the glass's. Springs kept the hot anions from pairing. So fast a quench leaves more disorder than a real glass has, and the composition may really crystallise or unmix. VASP then calculated the cells in r²SCAN+rVV10 at one k-point, without spin. A cell counts as relaxed if no force is over 0.15 eV/Å. A learned potential proposes how the ions follow a strain or a field, and directions in which it slides are pinned. That can leave one cell's modulus a fifth too high. The moduli are Voigt's averages, an upper bound. Neighbours are counted within 1.32 times the cation's usual distance to its three nearest anions, and their means are over the cations. The mean bond length averages each kind of bond's median. The formation energy is from the elements' crystals and molecules, whose runs had their own cutoff and k-meshes, with no correction. The electrons' responses are plain r²SCAN's. The spectrum is of independent electrons on a finer mesh, with the empty bands raised by HSE06's shift. Tauc's line is fitted where α is 30,000 to 200,000 per cm, and no gap is given where it ends well below the cells' lowest transitions. The index is at 633 nm, from ε∞ in a finite field, with that spectrum's dispersion.", "check_against_measurements": {"summary": "Against measurements on dense films and bulk glasses of oxides and oxynitrides, this method's mean error, and its root-mean-square error in a change, were: density 1% low and 5% (45 cases); Young's modulus 18% low and 21% (29 cases); index 1% high and 3% (34 cases); dielectric constant κ 3% low and 37% (76 cases); Tauc gap 13% low and 23% (31 cases, and 1 with no value). Over amorphous materials of all sorts, they were 1% high and 2% for 50 bond lengths, and 1% high and 13% for 53 coordination numbers. No formation energy or thermal conductivity was compared.", "properties": {"density": {"bar": "met", "least_change_taken_as_resolved": "12%"}, "Young's modulus": {"bar": "missed, with an error in a change of 21% (23% among films), against a bar of 11% and 64% for predicting no change", "least_change_taken_as_resolved": "26%"}, "refractive index": {"bar": "missed, with an error in a change of 4.1% among films, against a bar of 3.5% and 19% for predicting no change", "least_change_taken_as_resolved": "7%"}, "dielectric constant κ": {"bar": "missed, with an error in a change of 37% (45% among films), against a bar of 15% and 90% for predicting no change", "least_change_taken_as_resolved": "57%"}, "Tauc gap": {"bar": "missed, with an error in a change of 23%, against a bar of 9% and 39% for predicting no change", "least_change_taken_as_resolved": "26%"}, "mean bond length": {"bar": "missed, with an error in a change of 2.7% among films, against a bar of 2% and 22% for predicting no change", "least_change_taken_as_resolved": "4%"}, "mean coordination number": {"bar": "missed, with an error in a change of 13% (15% among films), against a bar of 10% and 69% for predicting no change", "least_change_taken_as_resolved": "17%"}}}, "known_limit": "In the comparison with measurements, five of nine films with much La or Zr had a calculated κ of 1.6 to 1.8 times the measured one, though two of LaLuO₃ had a third too little. So a rise in κ that comes from adding either may not be real.", "atoms_in_the_cell": {"Hf": 5, "O": 67, "Sc": 6, "Ti": 9, "Zr": 15}, "density_g_per_cm3": 5.406, "youngs_modulus_gpa": 136.803, "mean_coordination": 6.114, "mean_bond_length_angstrom": 2.081, "formation_energy_ev_per_atom": -3.61, "static_dielectric_constant": 25.012, "refractive_index": 2.197, "tauc_gap_ev": 4.448, "bulk_modulus_gpa": 118.272, "shear_modulus_gpa": 52.326, "electronic_dielectric_constant": 4.641, "hse06_gap_between_levels_at_gamma_ev": 4.447, "failures": [], "structure_from_the_learned_potential": {"cubic_cell_side_angstrom": 10.744, "positions_angstrom": {"Hf": [[9.075, 8.323, 3.784], [8.81, 5.198, 1.758], [3.662, 4.233, 8.34], [0.087, 9.839, 8.613], [10.151, 2.995, 10.164]], "O": [[7.651, 1.965, 3.932], [4.791, 6.565, 4.112], [6.535, 2.159, 7.117], [2.016, 6.392, 4.522], [2.289, 2.795, 7.949], [10.043, 9.579, 10.478], [9.254, 0.261, 8.484], [6.031, 4.203, 3.551], [2.74, 7.585, 9.376], [10.736, 8.033, 7.874], [7.466, 9.781, 3.625], [10.463, 3.862, 2.28], [4.503, 9.536, 0.511], [1.297, 2.627, 0.143], [4.839, 3.218, 9.583], [3.66, 1.067, 10.405], [8.185, 2.35, 9.629], [2.082, 2.774, 2.533], [6.955, 5.689, 0.928], [1.742, 10.339, 9.669], [2.147, 5.315, 7.008], [1.844, 0.27, 1.73], [7.782, 3.4, 1.645], [9.666, 1.556, 5.711], [6.082, 7.752, 2.218], [8.692, 5.001, 3.775], [7.052, 9.766, 0.231], [10.529, 1.347, 3.393], [5.361, 9.644, 5.773], [10.322, 2.905, 8.22], [2.121, 8.452, 1.191], [9.621, 9.854, 5.016], [10.125, 7.088, 4.997], [4.521, 3.913, 6.491], [7.527, 0.086, 6.392], [1.276, 0.145, 7.177], [8.395, 3.739, 5.976], [9.019, 7.225, 2.04], [5.261, 3.838, 1.208], [4.328, 1.892, 2.263], [0.435, 6.789, 10.302], [2.688, 4.691, 10.074], [3.158, 5.03, 1.896], [1.417, 9.069, 5.16], [5.782, 7.827, 8.918], [6.411, 1.537, 0.764], [5.226, 2.007, 4.462], [2.467, 0.831, 4.664], [4.521, 6.061, 7.741], [6.491, 5.506, 6.166], [9.408, 4.802, 10.472], [1.072, 6.444, 2.122], [7.496, 7.413, 4.722], [4.066, 1.035, 6.739], [6.947, 4.972, 8.967], [5.978, 0.244, 8.879], [3.7, 9.018, 3.829], [3.749, 9.739, 7.931], [9.876, 1.408, 0.697], [3.131, 4.017, 4.431], [10.27, 5.528, 7.161], [8.323, 7.41, 10.129], [8.149, 6.965, 7.471], [4.526, 6.701, 0.494], [0.076, 8.96, 2.803], [3.197, 7.739, 6.449], [0.432, 3.879, 4.908]], "Sc": [[10.526, 8.081, 0.965], [8.592, 1.943, 7.473], [0.483, 0.299, 5.122], [8.547, 0.273, 10.415], [0.737, 3.879, 6.896], [0.967, 7.082, 6.324]], "Ti": [[2.727, 10.067, 0.473], [5.784, 0.401, 7.094], [8.218, 0.302, 4.802], [3.965, 7.924, 8.235], [3.456, 2.207, 3.94], [0.669, 1.642, 1.806], [5.536, 0.21, 10.649], [6.491, 6.295, 7.916], [6.151, 2.584, 2.627]], "Zr": [[3.367, 3.045, 0.671], [6.288, 3.476, 5.594], [1.491, 4.717, 3.228], [3.304, 9.851, 5.757], [9.462, 3.069, 4.105], [6.752, 3.622, 10.512], [2.452, 6.442, 0.346], [6.464, 7.784, 0.182], [9.634, 6.505, 9.008], [2.828, 0.898, 8.378], [5.807, 8.434, 4.076], [3.762, 5.706, 5.649], [1.853, 8.141, 3.342], [8.595, 5.854, 5.749], [5.205, 5.724, 2.206]]}}, "structure_relaxed_by_dft": {"cubic_cell_side_angstrom": 10.74, "positions_angstrom": {"Hf": [[9.053, 8.321, 3.779], [8.807, 5.195, 1.755], [3.656, 4.265, 8.334], [0.094, 9.835, 8.61], [10.137, 2.988, 10.165]], "O": [[7.642, 1.953, 3.934], [4.776, 6.56, 4.108], [6.525, 2.137, 7.099], [2.005, 6.395, 4.525], [2.296, 2.807, 7.955], [10.04, 9.585, 10.46], [9.28, 0.289, 8.469], [6.025, 4.193, 3.547], [2.756, 7.613, 9.388], [10.734, 8.03, 7.872], [7.446, 9.774, 3.632], [10.454, 3.842, 2.273], [4.5, 9.527, 0.499], [1.291, 2.608, 0.123], [4.849, 3.236, 9.555], [3.677, 1.075, 10.399], [8.176, 2.354, 9.628], [2.077, 2.783, 2.516], [6.957, 5.678, 0.92], [1.755, 10.343, 9.658], [2.147, 5.323, 7.015], [1.843, 0.279, 1.719], [7.774, 3.399, 1.641], [9.656, 1.548, 5.715], [6.083, 7.733, 2.223], [8.699, 4.997, 3.77], [7.058, 9.752, 0.263], [10.54, 1.35, 3.403], [5.355, 9.63, 5.774], [10.312, 2.925, 8.218], [2.118, 8.453, 1.194], [9.608, 9.857, 5.0], [10.114, 7.09, 4.985], [4.507, 3.912, 6.49], [7.521, 0.062, 6.41], [1.317, 0.118, 7.161], [8.383, 3.732, 5.971], [8.994, 7.22, 2.04], [5.247, 3.832, 1.204], [4.315, 1.889, 2.256], [0.45, 6.788, 10.292], [2.697, 4.685, 10.087], [3.149, 5.051, 1.911], [1.396, 9.062, 5.158], [5.801, 7.814, 8.924], [6.403, 1.537, 0.78], [5.208, 2.003, 4.445], [2.46, 0.823, 4.661], [4.53, 6.07, 7.732], [6.49, 5.495, 6.165], [9.426, 4.804, 10.479], [1.038, 6.446, 2.119], [7.481, 7.404, 4.72], [4.071, 1.035, 6.736], [7.0, 4.988, 8.965], [6.068, 0.256, 8.907], [3.683, 9.019, 3.833], [3.842, 9.765, 7.958], [9.864, 1.396, 0.699], [3.125, 4.011, 4.427], [10.273, 5.527, 7.142], [8.356, 7.416, 10.137], [8.155, 6.967, 7.464], [4.536, 6.691, 0.488], [0.055, 8.959, 2.788], [3.193, 7.757, 6.468], [0.429, 3.881, 4.908]], "Sc": [[10.497, 8.077, 0.953], [8.578, 1.956, 7.473], [0.476, 0.296, 5.126], [8.531, 0.269, 10.386], [0.744, 3.871, 6.894], [0.947, 7.073, 6.324]], "Ti": [[2.725, 10.059, 0.47], [5.771, 0.353, 7.114], [8.194, 0.292, 4.81], [3.984, 7.934, 8.239], [3.439, 2.207, 3.931], [0.652, 1.639, 1.803], [5.545, 0.201, 10.654], [6.508, 6.294, 7.906], [6.142, 2.574, 2.614]], "Zr": [[3.348, 3.037, 0.669], [6.268, 3.463, 5.596], [1.476, 4.721, 3.225], [3.284, 9.846, 5.762], [9.454, 3.058, 4.109], [6.738, 3.631, 10.496], [2.448, 6.443, 0.348], [6.484, 7.767, 0.195], [9.638, 6.49, 8.998], [2.836, 0.915, 8.379], [5.79, 8.426, 4.071], [3.749, 5.706, 5.641], [1.831, 8.144, 3.338], [8.589, 5.848, 5.73], [5.19, 5.716, 2.201]]}}, "run_times": ["melt and quench on the learned potential PET-MAD-S 1.6 (with VASP's single points, to correct its pressure), 6 runs (96 to 102 atoms): 6,128 to 10,470 s each on 4 vCPUs (AMD EPYC).", "r²SCAN+rVV10 relaxation in VASP, 6 runs (96 to 102 atoms): 484 to 1,971 s each on 16 vCPUs (AMD EPYC).", "r²SCAN response to a field in VASP, 4 runs (96 to 102 atoms): 1,230 to 2,163 s each on 16 vCPUs (AMD EPYC, Intel Xeon).", "r²SCAN+rVV10 force constants in VASP, 4 runs (96 to 102 atoms): 636 to 807 s each on 16 vCPUs (AMD EPYC, Intel Xeon).", "r²SCAN+rVV10 elastic constants in VASP, 6 runs (96 to 102 atoms): 1,171 to 1,468 s each on 16 vCPUs (AMD EPYC, Intel Xeon).", "HSE06 levels in VASP, 4 runs (96 to 102 atoms): 226 to 401 s each on 16 vCPUs (AMD EPYC, Intel Xeon).", "r²SCAN optical spectrum in VASP, 4 runs (96 to 102 atoms): 835 to 1,731 s each on 16 vCPUs (AMD EPYC, Intel Xeon)."]}